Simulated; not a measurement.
{"formula": "Bi2AsS2", "space_group": "C2/m", "property": "Seebeck coefficient against doping and temperature", "of": {"carriers": "holes"}, "method": {"name": "Boltzmann equation at a constant relaxation time, on r²SCAN's bands with spin–orbit coupling and without rVV10", "program": "The DFT code and BoltzTraP2 26.3.1", "known_error": "In our tests on six undoped semimetals at 300 K, it had the wrong sign in four, and missed the measured coefficients by 9 to 177 μV/K. In later tests with the DFT code on ScAs and WSi₂, whose bands overlap by over 1 eV, it had the right signs, and missed their small coefficients by up to 7 μV/K. In our tests on 18 doped crystals with gaps under 1 eV in r²SCAN, it missed 76 measured coefficients by 24 μV/K in the median, and nine in ten by under 100. Our checks add no k-points between the lines that a note describes, so a value can occasionally be off by several times what they show, above all where many bands cross near an edge, as in a supercell."}, "notes": ["Each mass is that of one parabolic band with as many holes and the same conductivity or Seebeck coefficient. Those are of the holes alone, and count the undoped crystal's own among them.", "The values without an axis are for grains of all orientations side by side. In so low a symmetry the axes are the conductivity's principal ones, which are found anew at each doping and temperature.", "While one sign of carrier conducts, the coefficient depends on how the relaxation time changes with energy, and not on its length. The second set of values has scattering in proportion to the density of states, which in doped crystals missed measurements by more, nearly always falling short, and sometimes had the wrong sign.", "Doping only moves the Fermi level in the static crystal's bands, which is crude at 10²¹ per cm³. Phonon drag and polarons are left out, and whether the crystal can be so doped or so heated isn't calculated.", "The remaining notes are on the crystal's structure and ground state.", "Without spin–orbit coupling, the gap in r²SCAN+rVV10 of a compound of Pb, Bi or Po can be far wider than the real one, as it is in PbTe and Bi₂Te₃.", "With spin–orbit coupling a gap in r²SCAN+rVV10 is usually too narrow, so it needn't be nearer the real one than the gap without."], "caution": "Some of these results are doubtful; see the notes after them.", "structure": {"cell": {"a": 10.841, "b": 4.057, "c": 12.699, "beta": 112.94}, "sites": [["Bi", "4i", 0.087, 0, 0.3975], ["Bi", "4i", 0.2736, 0, 0.8331], ["As", "4i", 0.1152, 0, 0.0088], ["S", "4i", 0.3317, 0, 0.4211], ["S", "4i", 0.4737, 0, 0.7634]], "relaxed_in": "r²SCAN+rVV10", "starting_structure": "a calculated one, made by putting other elements into a structure from the Materials Project or the Crystallography Open Database and relaxing it with the learned potential PET-OMat"}, "values": {"net_doping_per_cm3": [1e+18, 1e+19, 1e+20, 1e+21], "seebeck_coefficient_microvolt_per_K": {"300 K": [15, 146, 50, null], "600 K": [-28, 23, 92, null], "900 K": [-45, -25, 88, 52]}, "seebeck_coefficient_with_scattering_by_density_of_states_microvolt_per_K": {"300 K": [81, 93, 17, null], "600 K": [43, 61, 41, null], "900 K": [20, 27, 44, -10]}, "seebeck_coefficient_by_axis_microvolt_per_K": {"best conducting": {"300 K": [-79, 177, 53, null], "600 K": [-123, -71, 105, null], "900 K": [-142, -126, 137, 63]}, "second": {"300 K": [134, 117, 49, null], "600 K": [111, 136, 81, null], "900 K": [110, 120, 27, 23]}, "third": {"300 K": [54, 131, 32, null], "600 K": [-4, 33, 68, null], "900 K": [-23, -8, 71, 52]}}, "conductivity_over_relaxation_time_1e18_per_ohm_m_s": {"300 K": [0.54, 1.0, 6.6, null], "600 K": [2.2, 2.3, 6.0, null], "900 K": [4.4, 4.4, 6.0, 24]}, "conductivity_over_relaxation_time_by_axis_1e18_per_ohm_m_s": {"best conducting": {"300 K": [0.82, 1.5, 10, null], "600 K": [3.6, 3.4, 9.5, null], "900 K": [7.6, 7.2, 9.3, 50]}, "second": {"300 K": [0.58, 1.2, 7.5, null], "600 K": [2.4, 2.7, 6.7, null], "900 K": [4.6, 4.8, 7.1, 18]}, "third": {"300 K": [0.22, 0.45, 1.8, null], "600 K": [0.72, 0.76, 1.6, null], "900 K": [1.2, 1.2, 1.6, 5.2]}}, "undoped_seebeck_coefficient_microvolt_per_K": {"300 K": -28, "600 K": -34, "900 K": -47}, "undoped_seebeck_coefficient_with_scattering_by_density_of_states_microvolt_per_K": {"300 K": 65, "600 K": 41, "900 K": 19}, "undoped_seebeck_coefficient_by_axis_microvolt_per_K": {"best conducting": {"300 K": -120, "600 K": -128, "900 K": -144}, "second": {"300 K": 102, "600 K": 108, "900 K": 109}, "third": {"300 K": 17, "600 K": -9, "900 K": -24}}, "undoped_conductivity_over_relaxation_time_1e18_per_ohm_m_s": {"300 K": 0.54, "600 K": 2.2, "900 K": 4.5}, "undoped_conductivity_over_relaxation_time_by_axis_1e18_per_ohm_m_s": {"best conducting": {"300 K": 0.86, "600 K": 3.7, "900 K": 7.6}, "second": {"300 K": 0.53, "600 K": 2.3, "900 K": 4.5}, "third": {"300 K": 0.21, "600 K": 0.72, "900 K": 1.2}}, "undoped_carriers_of_each_sign_per_cm3": {"300 K": 2.6e+18, "600 K": 1.5e+19, "900 K": 3.7e+19}, "fermi_level_below_the_valence_band_top_eV": {"300 K": [-0.01, 0.03, 0.17, null], "600 K": [0.0, 0.02, 0.15, null], "900 K": [0.01, 0.02, 0.12, 0.49]}, "conductivity_mass_in_electron_masses": {"300 K": [0.27, 0.3, 0.43, null], "600 K": [0.38, 0.38, 0.48, null], "900 K": [0.49, 0.49, 0.56, 1.2]}, "seebeck_mass_in_electron_masses": {"300 K": [0.35, 0.38, 0.36, null], "600 K": [0.39, 0.39, 0.39, null], "900 K": [0.41, 0.41, 0.43, 0.59]}, "highest_power_factor_over_relaxation_time_1e10_W_per_m_K2_s": {"300 K": 3.1, "600 K": 5.1, "900 K": 8.8}, "doping_at_that_power_factor_per_cm3": {"300 K": 3e+19, "600 K": 9e+19, "900 K": 4e+20}, "seebeck_coefficient_at_that_power_factor_microvolt_per_K": {"300 K": 117, "600 K": 95, "900 K": 77}, "with_a_coefficient_of_at_least_100_microvolt_per_K": {"highest_power_factor_over_relaxation_time_1e10_W_per_m_K2_s": {"600 K": 5.0}, "doping_at_that_power_factor_per_cm3": {"600 K": 8e+19}, "seebeck_coefficient_at_that_power_factor_microvolt_per_K": {"600 K": 101}}, "gap_of_these_bands_eV": 0.05}, "ground_state": {"method": "r²SCAN+rVV10", "program": "dft", "energy_above_hull_meV_per_atom": 15, "magnetic_order": "none"}, "notes_on_the_results": {"notes": ["The undoped crystal's own electrons and holes change the coefficient by 10 μV/K or more up to 10¹⁹ per cm³ at 300 K, up to 10¹⁹ at 600 K and up to 10²⁰ at 900 K, and the second set's often at heavier doping and lower temperature too. Those values, of which some even have their sign reversed, hang on the gap, and on giving electrons and holes the same relaxation time. r²SCAN usually makes a gap too narrow. HSE06 gives these bands a gap of 0.12 eV.", "The bands have a gap of 0.05 eV, against a gap of 0.46 eV without spin–orbit coupling. A narrow gap or an overlap can change much with the method, and these results with it.", "Within 0.3 eV of their top, the valence bands have maxima at a point near k = (0.94, 0, −0.81) (2 valleys). Here k is in the reciprocal axes of the conventional cell. Valleys with a barrier of under 15 meV between them count as one. Where two bands cross, the interpolation can make the crossing look like a valley.", "The sums count the calculated bands' states within 1.2 eV of the band edges, with BoltzTraP2's limit on the Fermi function's argument (fd._FD_XMAX) set to 60. For the second set, our script finds the mean squared velocity at each energy in bins of 0.005 meV, on up to eight randomly shifted k-meshes.", "BoltzTraP2 interpolated the bands from 963 k-points that symmetry leaves distinct, and misses further points near the edges by about 1 meV. The crystal's lattice planes lie up to 11.7 Å apart, so each k-point near a band edge was put on a line of 12 across the zone, at right angles to those planes. As a check, the sums were repeated with lines of half as many, and with a Fourier series that is smoother from one line to the next, and on a coarser mesh of the interpolated bands, each time with other random shifts. That changes the given tables of Seebeck coefficients and conductivities by 4% or less, with a coefficient's size taken as at least 86 μV/K and at most 500.", "The undoped values hang on the gap, and the coefficient above all on the assumption that electrons and holes have the same relaxation time. At 300, 600 and 900 K the two sets disagree even in its sign, so the bands alone don't settle it.", "A null Seebeck coefficient at one doping is where the Fermi level would lie over 0.5 eV beyond the gap, which wasn't calculated.", "The highest power factor is sought among the dopings of 10¹⁷ to 10²¹ per cm³ that give the coefficient the carriers' own sign, and leave the Fermi level within 0.5 eV of the gap. At 600 and 900 K its coefficient is under 100 μV/K in size, so the carriers' own conduction of heat would leave a poor thermoelectric."]}, "run_times": {"this_property": ["r²SCAN single point, 2 runs (10 atoms): 8 s (36 k-points) and 12 s (180 k-points) on 4 vCPUs (Intel Xeon).", "r²SCAN single point with band energies, 2 runs (10 atoms, 108 k-points): 22 s (bands at 145 k-points) and 22 s (bands at 39 k-points) on 4 vCPUs.", "r²SCAN+SOC single point with band energies, 6 runs (10 atoms, 100 k-points): from 16 s (bands at 53 k-points) to 54 s (bands at 231 k-points) on 16 vCPUs, summing to 4.0 min.", "BoltzTraP2, band interpolation and Boltzmann transport, 4 runs (10 atoms, 7 bands): from 29 s to 86 s (both of those: 963 irreducible k-points) on 4 vCPUs (AMD EPYC), summing to 3.8 min.", "BoltzTraP2, band interpolation and search for valleys (10 atoms, 7 bands, 474 irreducible k-points): 18 s on 4 vCPUs (AMD EPYC).", "Together these used 85 vCPU-minutes."]}}